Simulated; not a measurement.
{"formula": "PrPt", "space_group": "Pnma", "property": "relaxed structure and ground state", "method": {"name": "revPBE+D3", "program": "our DFT code", "in_general": "The crystal is relaxed with density functional theory in our DFT code, a plane-wave PAW code, using revPBE+D3, with spin. That is revPBE, a GGA functional, with the D3(BJ) correction for dispersion forces. DFT starts from a learned potential's guess (PET-MAD or PET-OMat) where that lies near the starting structure, and from the starting structure too where the guess goes far. A few collinear magnetic orders are tried wherever a moment survives, and the relaxation keeps the starting symmetry unless such an order lowers it. All this is at 0 K, for perfectly ordered crystals, without zero-point energy, spin–orbit coupling or a Hubbard U.", "caveats": ["Holding 4f in the core can leave false steps in formation energy against La and Lu, which keep it in the valence. We haven't measured them in revPBE+D3. A frozen 4f shell overstates the lanthanides' contraction. In our r²SCAN tests against measured cells, insulators' volumes were typically 2% too large with Pr or Nd and 1 to 2% too small with Dy to Tm, against 0.5% too large with Y, La or Lu.", "Our PAW files hold the 4f electrons of Pr in the core, as those of a trivalent ion, so its 4f moments and levels are left out unless a method treats that shell by name."]}, "notes": ["Pr is calculated as trivalent, with its 4f electrons held in the core, so their moment and levels are left out. Its PAW file is pslibrary's, regenerated by Quantum ESPRESSO 7.5's atomic code with an added f projector that was set by agreement with VASP.", "Holding 4f in the core can leave false steps in formation energy against La and Lu, which keep it in the valence. We haven't measured them in revPBE+D3. A frozen 4f shell overstates the lanthanides' contraction. In our r²SCAN tests against measured cells, insulators' volumes were typically 2% too large with Pr or Nd and 1 to 2% too small with Dy to Tm, against 0.5% too large with Y, La or Lu."], "values": {"volume_Å3_per_atom": 23.74, "density_g_per_cm3": 11.75, "formation_energy_eV_per_atom": -0.977, "band_gap_eV": 0.0, "magnetic_order_without_4f_moments": "none"}, "structure": {"cell": {"a": 7.266, "b": 4.581, "c": 5.707}, "sites": [["Pr", "4c", 0.1815, 0.25, 0.1399], ["Pt", "4c", 0.0443, 0.25, 0.6543]], "relaxed_in": "revPBE+D3", "starting_structure": "a calculated one from the Materials Project", "before_relaxation": {"space_group": "Pnma", "cell": {"a": 7.418, "b": 4.619, "c": 5.744}, "sites": [["Pr", "4c", 0.1831, 0.25, 0.1381], ["Pt", "4c", 0.0444, 0.25, 0.6525]]}}, "notes_on_the_results": {"notes": ["Relaxed PrPt: space group Pnma, 8 atoms in the primitive cell, 23.74 Å³ per atom, 11.75 g/cm³", "Neighbours: Pr has 7 Pt at 2.95 to 3.13 Å and 8 Pr (4 at 3.79 and 4 at 3.84 Å). Pt has 7 Pr at 2.95 to 3.13 Å and 2 Pt at 2.96 Å.", "Formation energy: −0.977 eV per atom, from double hcp Pr (space group P6_3/mmc) and fcc Pt (space group Fm-3m).", "Magnetism: no moments. No lower state came from starting with parallel spins. Pr's 4f moment is left out, since its 4f electrons are held in the core.", "Band gap (revPBE+D3): none, so it is a metal. The density of states at the Fermi level, averaged over about 0.1 eV, is 0.54 per eV per atom."]}, "run_times": {"this_calculation": ["Our DFT code, revPBE+D3 single point, 5 runs (8 atoms): from 6 s (54 k-points, spin-polarised) to 24 s (180 k-points, spin-polarised, light settings) on 4 vCPUs (AMD EPYC), summing to 69 s.", "Our DFT code, revPBE+D3 relaxation (8 atoms, 200 k-points, 6 steps): 31 s on 4 vCPUs (AMD EPYC).", "Our DFT code, revPBE+D3 relaxation (8 atoms, 480 k-points, 5 steps): 15 s on 16 vCPUs (AMD EPYC).", "Our DFT code, revPBE+D3 single point with band energies (8 atoms, 240 k-points, bands at 222 k-points): 19 s on 4 vCPUs (AMD EPYC).", "s-dftd3, D3 dispersion energies at several volumes (8 atoms): 1 s on 4 vCPUs (AMD EPYC).", "Together these used 12 vCPU-minutes."]}}